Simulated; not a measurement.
{"material": "amorphous Ge₂₁Sb₁₀Se₆₀Te₉", "nominal_atomic_percent": {"Ge": 21.0, "Sb": 10.0, "Se": 60.0, "Te": 9.0}, "how_its_cells_were_made": "A learned potential (a NEP) cooled 6 melts of about 100 atoms (starting temperature 1200 K) at 0.7 K/ps, under 0.3 GPa, and another, PET-MAD, annealed them. VASP, in r²SCAN+rVV10 without spin, then relaxed each glass's atoms and volume at 0 K. The melts were cooled under a load, which was chosen to bring six trial glasses near their measured densities. So fast a quench leaves more disorder than a real glass has, and the composition may really crystallise or unmix.", "cell": "Number 1 of 6. One cell's values scatter about the glass's.", "atoms_in_the_cell": {"Ge": 21, "Sb": 10, "Se": 60, "Te": 9}, "structure": {"method": "A learned potential's quench, last relaxed in r²SCAN+rVV10 by our DFT code.", "cubic_cell_side_angstrom": 14.688, "positions_angstrom": {"Ge": [[13.45, 9.55, 6.24], [1.35, 11.61, 4.59], [9.83, 13.27, 3.06], [12.39, 6.61, 0.45], [9.69, 13.9, 14.24], [12.45, 1.89, 7.74], [8.09, 10.32, 2.53], [6.07, 10.15, 5.03], [8.78, 13.03, 10.92], [13.62, 8.09, 11.77], [2.24, 7.29, 12.79], [13.94, 1.24, 10.24], [4.61, 2.02, 1.37], [12.7, 7.24, 9.04], [7.56, 10.52, 8.74], [0.65, 13.66, 11.87], [6.53, 7.15, 8.51], [9.52, 0.54, 6.33], [9.1, 5.24, 0.99], [5.01, 2.99, 8.51], [0.73, 5.1, 2.47]], "Sb": [[4.19, 4.74, 11.63], [0.56, 12.94, 7.54], [3.77, 7.1, 6.67], [2.8, 11.18, 12.93], [2.7, 13.68, 1.23], [9.51, 3.39, 5.66], [11.96, 6.33, 5.68], [2.22, 2.21, 4.36], [5.6, 7.11, 3.03], [5.84, 0.21, 6.13]], "Se": [[9.6, 11.96, 12.87], [8.87, 2.23, 3.42], [6.39, 13.02, 10.8], [7.76, 8.58, 4.26], [9.75, 0.51, 10.82], [12.22, 2.86, 9.96], [10.98, 5.94, 8.11], [12.27, 4.55, 13.93], [4.46, 12.46, 14.45], [4.55, 8.46, 8.72], [13.54, 5.91, 10.84], [14.48, 7.75, 7.52], [6.31, 11.72, 3.26], [11.3, 8.85, 5.64], [13.57, 6.58, 2.54], [1.72, 5.0, 12.59], [4.54, 7.23, 12.22], [3.9, 3.65, 2.93], [8.22, 13.96, 1.4], [8.52, 8.44, 8.33], [7.62, 0.49, 7.97], [0.43, 1.47, 2.57], [5.04, 2.71, 6.16], [9.76, 5.76, 4.52], [3.48, 4.72, 9.06], [8.94, 1.14, 12.97], [6.15, 6.06, 6.43], [2.71, 11.45, 2.68], [0.49, 3.21, 1.0], [2.56, 12.75, 10.83], [14.59, 9.78, 4.18], [6.34, 10.67, 10.81], [8.38, 4.97, 13.42], [12.08, 9.16, 10.32], [13.15, 8.58, 14.02], [9.53, 11.81, 9.03], [10.34, 11.0, 2.54], [4.35, 1.06, 9.74], [7.62, 9.43, 0.41], [3.96, 9.04, 4.81], [10.23, 7.34, 1.08], [12.14, 2.99, 5.68], [6.2, 11.47, 7.0], [2.37, 11.21, 6.71], [7.15, 5.11, 2.35], [3.4, 1.58, 14.08], [4.57, 0.08, 2.75], [0.53, 12.23, 13.78], [1.85, 8.14, 0.29], [0.36, 13.73, 5.04], [0.97, 4.49, 4.75], [11.27, 14.54, 7.92], [0.78, 1.38, 12.04], [1.16, 8.79, 11.27], [7.0, 5.69, 10.36], [13.31, 13.63, 10.63], [6.56, 2.82, 0.3], [13.09, 11.45, 7.53], [0.11, 1.52, 8.0], [8.97, 13.12, 5.24]], "Te": [[2.97, 6.1, 1.44], [3.79, 14.08, 7.89], [7.5, 3.44, 9.18], [10.51, 3.12, 1.69], [12.22, 13.94, 0.15], [5.2, 8.91, 0.91], [10.6, 5.54, 12.23], [5.94, 1.01, 13.23], [12.01, 14.64, 2.78]]}}, "density": {"method": "The volume that VASP's r²SCAN+rVV10 gave after the learned potential's quench.", "known_error": "It was about 4% under the measured density in 32 chalcogenide glasses and films.", "g_per_cm3": 4.52}, "thermal_conductivity": {"method": "Calculated by the harmonic theory of Allen and Feldman, in r²SCAN+rVV10 without spin, by our plane-wave PAW DFT code. That relaxed the cell's atoms again at its volume, to 0.003 eV/Å, and found its force constants by perturbation theory, at 300 eV and Γ. They were interpolated to 4×4×4 wavevectors, with the long-ranged forces of the Born charges. A mode's diffusivity sums its couplings to the others by the heat flux, and we gave that sum's delta function a Gaussian's standard deviation of 0.37 meV, which is four spacings of the lower half of the modes. The modes have Bose–Einstein statistics, and the structure is frozen at every temperature. Anharmonicity, the long free paths of sound waves, any electrons' heat and a film's interfaces are left out.", "known_error": "It usually reads low, and it failed its check on changes. For about 35 chalcogenide glasses and films at room temperature, it gave a median of about 0.75 of the measured value, and 0.6 to 1.15 for eight in ten. Most bulk selenides read about 0.7, as did Ge₂Sb₂Te₅, the best-measured film, while one laboratory's films and two Te-rich glasses mostly read high. It followed the changes among bulk Ge–Ga–Se glasses, but among like tellurides it did worse than assuming none. Other temperatures are unchecked, and many such glasses soften or crystallise below 600 K.", "at_300_k_w_per_m_k": 0.122, "along_x_y_and_z_at_300_k_w_per_m_k": [0.112, 0.122, 0.132], "by_temperature_w_per_m_k": {"100 K": 0.11, "150 K": 0.116, "200 K": 0.119, "250 K": 0.121, "300 K": 0.122, "400 K": 0.123, "500 K": 0.123, "600 K": 0.123}}, "dielectric_response": {"method": "Perturbation theory in r²SCAN+rVV10 by our DFT code, on one shifted k-point, with the ions' part from the harmonic modes at Γ. One soft mode can dominate that part in a cell.", "known_error": "These weren't checked against measurements, and defect levels in a quenched cell's gap can inflate them. In 99 chalcogenide cells the electronic constant was a median 6% above that of a method in VASP, and the static one 9%.", "electronic_dielectric_constant": 7.4, "static_dielectric_constant": 11.8, "mean_born_charges_e": {"Ge": 2.33, "Sb": 2.75, "Se": -1.33, "Te": 0.42}}, "run_times": ["r²SCAN+rVV10 relaxation, perturbation theory with a field and Allen–Feldman sums in our DFT code (100 atoms): 1,234 s on 16 vCPUs (AMD EPYC)."]}